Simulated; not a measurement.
{"formula": "Hf2GaGe", "space_group": "P2_1/m", "property": "plasma frequency and Fermi velocity", "method": {"name": "r²SCAN", "program": "The DFT code and BoltzTraP2 26.3.1", "known_error": "In our tests on 28 metals, its plasma frequencies missed the measured ones by 13% in the median and were mostly too high, most of all in the magnets Fe and FeSn, at 1.7 and 2.6 times the measured."}, "notes": ["BoltzTraP2 interpolated the bands from 1045 irreducible k-points. The sums over the Fermi surface are at 300 K, without spin–orbit coupling. The plasma frequency is Drude's, unscreened. All electrons are taken to have one mean free path λ, which isn't calculated. Correlations that make electrons heavier are left out."], "structure": {"cell": {"a": 5.361, "b": 3.798, "c": 7.617, "beta": 110.17}, "sites": [["Hf", "2e", 0.2099, 0.25, 0.427], ["Hf", "2e", 0.7164, 0.25, 0.93], ["Ga", "2e", 0.6179, 0.25, 0.2932], ["Ge", "2e", 0.1255, 0.25, 0.7931]], "relaxed_in": "r²SCAN", "starting_structure": "a calculated one from the Alexandria database"}, "values": {"plasma_frequency_eV": 4.02, "rms_fermi_velocity_1e5_m_per_s": 5.76, "resistivity_times_mean_free_path_1e-16_ohm_m2": 17.9, "lowest_plasma_frequency_eV": 3.03, "highest_plasma_frequency_eV": 5.27, "resistivity_times_mean_free_path_along_best_axis_1e-16_ohm_m2": 10.3, "resistivity_times_mean_free_path_along_worst_axis_1e-16_ohm_m2": 32.6}, "ground_state": {"method": "r²SCAN", "program": "dft", "energy_above_hull_meV_per_atom": 0, "magnetic_order": "none"}, "notes_on_the_results": {"notes": ["The plasma frequency is 5.27 eV along b, 3.39 at 3° from a and 3.03 at 3° from the normal to the ab plane, with a root mean square of 4.02. On their own k-mesh, these sums have 0.34 states per eV and atom at the Fermi level.", "The resistivity times λ is 10.3 × 10⁻¹⁶ Ω m² along b, 24.8 at 6° from a and 32.6 at 6° from the normal to the ab plane, with a harmonic mean of 17.9."]}, "run_times": {"this_property": ["r²SCAN single point with band energies, 5 runs (8 atoms, 288 k-points): from 12 s (bands at 158 k-points) to 23 s (bands at 1,045 k-points) on 16 vCPUs (AMD EPYC), summing to 88 s.", "BoltzTraP2, band interpolation and Boltzmann transport, 3 runs (8 atoms): from 6 s (4 bands, 158 irreducible k-points) to 11 s (5 bands, 1,045 irreducible k-points) on 4 vCPUs (Intel Xeon), summing to 23 s.", "Together these used 25 vCPU-minutes."]}}